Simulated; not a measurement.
{"reaction": "[Zn(H₂O)₆]²⁺ + C₇H₃NO₄²⁻ ⇌ [Zn(C₇H₃NO₄)(H₂O)₃] + 3 H₂O", "what": "Binding of C₇H₃NO₄²⁻, to give Zn(II) with 1 × dipicolinate, at a net charge of 0", "ligand": {"name": "dipicolinate", "as_a_neutral_molecule": "C₇H₅NO₄", "SMILES_without_its_movable_protons,_and_with_its_donors_numbered": "[n:1]1c(C([O-:4])=[O:5])cccc1C([O-:2])=[O:3]"}, "about": "An equilibrium in water at 25 °C and infinite dilution, of the sort that decides what wet etches, cleans and polishes dissolve and keep in solution. A complex here has one central atom, and is given in its lowest form found, with whatever number of bound waters that has. Ions and ligands are crossed to fill series, so many of these species would really precipitate, polymerise or react further, or form too slowly to be seen, and none of that is considered.", "series": ["Binding of C₇H₃NO₄²⁻, to give M(II) with 1 × dipicolinate, at a net charge of 0", "Binding of L, with a charge of −2, to give Zn(II) with 1 × L, at a net charge of 0", "Binding of C₇H₃NO₄²⁻, to give Zn(II) with n × dipicolinate, at a net charge of +2 − 2n"], "method": {"solvent": "There are two models of the water, both inside a continuum. The fuller one gives each solute 12 explicit outer waters, beyond any that are bound to its centre. The other has no outer waters. The continuum has no hydrogen bonds, and hydrates small or highly charged ions too weakly, so without outer waters a reaction that neutralises charge is often too favourable by many powers of ten.", "structures": "The learned potential OrbMol-v2, with a cheap continuum and corrections from DFT, searched the number of bound waters, the donors, the protons' places, the shape and the conformation. The lowest forms were then relaxed in B3LYP-D4 by PySCF, in C-PCM water with SMD's radii, with def2-SVP on H to F, def2-TZVP on heavier atoms (less the main groups' f functions), and diffuse functions on N, chalcogens and halogens. They were ranked by their free energy in ωB97M-V, the main method, less 8 kJ/mol for each bound water, which is our estimate of its gain from outer waters. The lowest was given outer waters, as were any close second and any likely form with one or two more bound waters, which may last only among outer ones. The lowest of those was then taken, by that method and the potential's vibrations, or by DFT's own where those were in doubt. It's used in every method. The model with no outer waters uses the form from which that cluster was begun, which needn't be its own lowest. Except under its clusters, a species is described below as it is with no outer waters.", "outer_waters": "The learned potential searched about 250 arrangements of the outer waters on that form, and B3LYP-D4 relaxed the whole of the likeliest cluster in which the solute keeps its protons and ligands. Its vibrations are from one-sided differences of DFT's forces, less the potential's estimate of their anharmonic error. A solute X has the chemical potential of X(H₂O)₁₂, less that of (H₂O)₁₂ at a twelfth of the liquid's concentration. One minimum so stands for the liquid's many arrangements. Bound waters may come off as it relaxes, which leaves more than 12 outer ones, and those further ones are subtracted at water's own chemical potential. The solute's conformation isn't searched again among the waters, so it may keep an inner hydrogen bond that they would really open. A free ligand, or an ion with only water's ligands, usually has the mean of two or three independent searches. Any CCSD(T) value with outer waters is ωB97M-V's, plus what CCSD(T) changes in the reaction without them, in which each proton is for this counted as H₃O⁺ less H₂O. There is none if a species has another form among the waters.", "free_energies": "All methods share the terms for nuclear motion: a rigid rotor with B3LYP-D4's unscaled harmonic vibrations, from differences of its forces, with Grimme's free-rotor entropy for modes under about 100 cm⁻¹. Small imaginary wavenumbers, which waters' nearly free turns often give, count as real. The terms include the spin's multiplicity and the symmetry number, which for a complex and its clusters is that of its donors on the nearest ideal polyhedron, halved if it's chiral and its ligand isn't. A linear complex has the whole molecule's, if that is larger. Other forms, conformers and orbital degeneracy aren't counted. Solutes are at 1 mol/L, and water is the pure liquid.", "energies": "Final energies are single points by PySCF, in the def2-TZVPD basis with density fitting, in SMD's continuum of water at 25 °C, with SMD18's radii for Br and I and at least 2 Å for each metal. Elements past Kr have def2's scalar-relativistic core potentials, and there is no other relativity, no spin–orbit coupling and no counterpoise correction. The second continuum is C-PCM, with 1.2 times the van der Waals radii (1.32 Å for H, and at least 2.4 Å for metals) and no surface tensions. The values in a vacuum are on the same structures. There most ions with two or more negative charges don't bind their last electrons, which only the basis holds in.", "water": "With outer waters, a water molecule's chemical potential is the step from (H₂O)₁₂ to (H₂O)₁₃, by the means of about 16 searches of each. Without them, it's that of one molecule in the continuum, at 55.34 mol/L.", "properties": "Charges, spins and Wiberg's bond orders are of ωB97M-V's orbitals in SMD, in intrinsic atomic orbitals that are built on the free atoms' Hartree–Fock orbitals. The frontier levels are that calculation's too, where the lowest empty one is often a diffuse state, and the dipole is about the centre of mass.", "tests": "Of 464 species that were searched again with twice the starts, 13 came out over 14 kJ/mol lower with outer waters, which is 2.5 powers of ten in a constant, and 13 as much higher. The largest fall was 25 kJ/mol. Of 925 searches of outer waters on ions that had several, 1 ended over 25 kJ/mol above their middle one, or the lower of two. Such a stray is left out, but wouldn't be noticed in a complex with a ligand, which nearly always has only one. In 189 reactions with no outer waters, ωB97M-V/def2-QZVPPD was 2.9 kJ/mol from the main method on average (4.2% of their free energies' mean size). In 189 reactions with no outer waters, ωB97M-V by Psi4 was 0.9 kJ/mol from the main method on average (1.3% of their free energies' mean size).", "runs": "The runs below include those on rival forms, whose warnings needn't apply to the forms that are used."}, "doubts": ["Some of these results are doubtful; see the notes after them."], "results": [{"model": "with 12 outer waters", "equation": "[Zn(H₂O)₆]²⁺ + C₇H₃NO₄²⁻ ⇌ [Zn(C₇H₃NO₄)(H₂O)₃] + 3 H₂O", "known_error": "Against 553 binding constants that were measured, or follow from measured constants, ωB97M-V's values with 12 outer waters were 2.5 powers of ten off on average (50% of their mean size), with a mean error of +1.8. The other methods' average misses were: PBE0-D3(BJ) 3.3, r²SCAN-D4 2.9, CCSD(T) 2.5 (on 131). Between like-charged cases that differ only in the ion or the ligand, the 2741 changes were off by 67% of their measured mean size, and 92% of the 1754 of a power of ten or more had the right sign. Within one oxidation state, the 2708 changes were off by 67% of their measured mean size, and 92% of the 1736 of a power of ten or more had the right sign. The check of ωB97M-V, whose marks were 2 powers of ten, 50% and 85%, was missed. For the 80 with a ligand that we class, like this one, as binding by three or more donors, the mean error was +6.2, with a standard deviation of 4.0. For the 77 with this case's charges, the mean error was +2.1, with a standard deviation of 2.1. For the 45 with this ion, the mean error was +2.7, with a standard deviation of 2.1. For the 3 with this ligand, the mean error was +4.0.", "scatter": "Independent searches of one solute's outer waters scatter by about 6 kJ/mol, which here is a standard deviation of about 1.3 in the value.", "log₁₀ K of binding": {"ωB97M-V": 11.2, "PBE0-D3(BJ)": 13.6, "r²SCAN-D4": 12.6}, "agreement": "The 3 methods agree in sign, and span 2.4, or 21% of ωB97M-V's value. They share the structures and the model of the water, whose errors aren't in that spread."}, {"model": "with no outer waters", "equation": "[Zn(H₂O)₆]²⁺ + C₇H₃NO₄²⁻ ⇌ [Zn(C₇H₃NO₄)(H₂O)₄] + 2 H₂O", "known_error": "Against 553 binding constants that were measured, or follow from measured constants, ωB97M-V's values with no outer waters were 9.3 powers of ten off on average (185% of their mean size), with a mean error of +9.3. The other methods' average misses were: PBE0-D3(BJ) 10.0, r²SCAN-D4 10.1, LC-ωPBE-D3(BJ) 10.4, CCSD(T) 9.1 (on 188). Between like-charged cases that differ only in the ion or the ligand, the 2741 changes were off by 121% of their measured mean size, and 93% of the 1754 of a power of ten or more had the right sign. Within one oxidation state, the 2708 changes were off by 120% of their measured mean size, and 93% of the 1736 of a power of ten or more had the right sign. The check of ωB97M-V, whose marks were 2 powers of ten, 50% and 85%, was missed. For the 80 with a ligand that we class, like this one, as binding by three or more donors, the mean error was +16.8, with a standard deviation of 9.9. For the 77 with this case's charges, the mean error was +10.2, with a standard deviation of 3.4. For the 45 with this ion, the mean error was +8.0, with a standard deviation of 5.3. For the 3 with this ligand, the mean error was +11.6.", "log₁₀ K of binding": {"ωB97M-V": 15.0, "PBE0-D3(BJ)": 15.9, "r²SCAN-D4": 16.0, "LC-ωPBE-D3(BJ)": 16.0}, "agreement": "The 4 methods agree in sign, and span 1.0, or 7% of ωB97M-V's value. They share the structures and the model of the water, whose errors aren't in that spread.", "in_another_continuum": {"ωB97M-V in C-PCM": 22.0}}], "free_energy's_parts_kJ_per_mol": {"ωB97M-V energy in a vacuum": -1540.1, "ωB97M-V SMD solvation": 1451.1, "B3LYP-D4 nuclear motion, with spin and symmetry": 3.3, "total with no outer waters": -85.8, "ωB97M-V change to the model with outer waters": 21.6, "total with 12 outer waters": -64.1}, "species": [{"species": "[Zn(H₂O)₆]²⁺", "spin": "singlet", "coordination_number": 6, "shape": "octahedral", "bonds_to_the_centre": [{"donor": "H₂O", "B3LYP-D4_lengths_Å": [2.12, 2.12, 2.121, 2.125, 2.128, 2.128], "ωB97M-V_bond_orders": [0.11, 0.11, 0.11, 0.11, 0.11, 0.11]}], "ωB97M-V_charges_e": {"Zn": 1.58, "H₂O, on average": 0.07}, "most_positive_proton": {"on": "O", "ωB97M-V_charge_e": 0.436, "B3LYP-D4_bond_length_Å": 0.971}, "ωB97M-V_levels_eV": {"highest filled": -12.048, "lowest empty": 0.319}, "ωB97M-V_dipole_D": 6.14, "ωB97M-V_SMD_solvation_energy_kJ_per_mol": -912.2, "B3LYP-D4_zero_point_energy_kJ_per_mol": 382.4, "B3LYP-D4_symmetric_stretch_of_the_bonds_to_the_centre_cm⁻¹": 347, "symmetry_number": 24, "searched": {"relaxations by the learned potential": 264, "constitutions ranked by DFT": 9, "forms that DFT began to relax": 6}, "other_forms": [{"form": "[Zn(H₂O)₅]²⁺", "spin": "singlet", "shape": "trigonal bipyramidal", "donors": {"H₂O": 5}, "free_energy_above_it_with_no_outer_waters_kJ_per_mol": {"ωB97M-V": 15.4, "PBE0-D3(BJ)": 12.4, "r²SCAN-D4": 18.5, "LC-ωPBE-D3(BJ)": 10.0}}], "its_clusters_with_outer_waters": [{"hydrogen_bonds_given_to_the_outer_waters": 12, "hydrogen_bonds_taken_from_them": 5, "ωB97M-V_charge_on_them_e": 0.56, "B3LYP-D4_bonds_to_the_centre_Å": {"H₂O": [2.102, 2.126, 2.15, 2.161, 2.169, 2.171]}, "ωB97M-V_chemical_potential_less_that_with_no_outer_waters_kJ_per_mol": -14.2}, {"hydrogen_bonds_given_to_the_outer_waters": 12, "hydrogen_bonds_taken_from_them": 5, "ωB97M-V_charge_on_them_e": 0.54, "B3LYP-D4_bonds_to_the_centre_Å": {"H₂O": [2.125, 2.137, 2.139, 2.141, 2.162, 2.184]}, "ωB97M-V_chemical_potential_less_that_with_no_outer_waters_kJ_per_mol": -15.3}, {"hydrogen_bonds_given_to_the_outer_waters": 11, "hydrogen_bonds_taken_from_them": 4, "ωB97M-V_charge_on_them_e": 0.56, "B3LYP-D4_bonds_to_the_centre_Å": {"H₂O": [2.119, 2.123, 2.126, 2.138, 2.162, 2.198]}, "ωB97M-V_chemical_potential_less_that_with_no_outer_waters_kJ_per_mol": -17.9}]}, {"species": "C₇H₃NO₄²⁻", "spin": "singlet", "ωB97M-V_most_negative_donor's_charge_e": -0.77, "ωB97M-V_levels_eV": {"highest filled": -9.342, "lowest empty": 0.897}, "ωB97M-V_dipole_D": 13.99, "ωB97M-V_SMD_solvation_energy_kJ_per_mol": -827.9, "B3LYP-D4_zero_point_energy_kJ_per_mol": 243.1, "symmetry_number": 2, "searched": {"relaxations by the learned potential": 220, "constitutions ranked by DFT": 1, "forms that DFT began to relax": 4}, "its_clusters_with_outer_waters": [{"hydrogen_bonds_given_to_the_outer_waters": 0, "hydrogen_bonds_taken_from_them": 9, "ωB97M-V_charge_on_them_e": -0.62, "ωB97M-V_chemical_potential_less_that_with_no_outer_waters_kJ_per_mol": -27.3}, {"hydrogen_bonds_given_to_the_outer_waters": 0, "hydrogen_bonds_taken_from_them": 9, "ωB97M-V_charge_on_them_e": -0.6, "ωB97M-V_chemical_potential_less_that_with_no_outer_waters_kJ_per_mol": -18.4}, {"hydrogen_bonds_given_to_the_outer_waters": 0, "hydrogen_bonds_taken_from_them": 10, "ωB97M-V_charge_on_them_e": -0.66, "ωB97M-V_chemical_potential_less_that_with_no_outer_waters_kJ_per_mol": -28.1}]}, {"species": "[Zn(C₇H₃NO₄)(H₂O)₄]", "spin": "singlet", "coordination_number": 6, "shape": "octahedral", "opposite_each_other": ["H₂O and H₂O", "H₂O and carboxyl O of C₇H₃NO₄", "H₂O and ring N of C₇H₃NO₄"], "bonds_to_the_centre": [{"donor": "carboxyl O of C₇H₃NO₄", "B3LYP-D4_lengths_Å": [2.048], "ωB97M-V_bond_orders": [0.13]}, {"donor": "ring N of C₇H₃NO₄", "B3LYP-D4_lengths_Å": [2.183], "ωB97M-V_bond_orders": [0.13]}, {"donor": "H₂O", "B3LYP-D4_lengths_Å": [2.141, 2.152, 2.16, 2.188], "ωB97M-V_bond_orders": [0.11, 0.1, 0.1, 0.09]}], "ωB97M-V_charges_e": {"Zn": 1.56, "C₇H₃NO₄": -1.68, "H₂O, on average": 0.03}, "most_positive_proton": {"on": "O", "ωB97M-V_charge_e": 0.432, "B3LYP-D4_bond_length_Å": 0.971}, "ωB97M-V_levels_eV": {"highest filled": -9.728, "lowest empty": 0.243}, "ωB97M-V_dipole_D": 13.41, "ωB97M-V_SMD_solvation_energy_kJ_per_mol": -227.5, "B3LYP-D4_zero_point_energy_kJ_per_mol": 509.4, "symmetry_number": 1, "searched": {"relaxations by the learned potential": 264, "constitutions ranked by DFT": 32, "forms that DFT began to relax": 9}, "other_forms": [{"form": "[Zn(C₇H₃NO₄)(H₂O)₂]", "spin": "singlet", "shape": "trigonal bipyramidal", "donors": {"ring N of C₇H₃NO₄": 1, "carboxyl O of C₇H₃NO₄": 2, "H₂O": 2}, "free_energy_above_it_with_no_outer_waters_kJ_per_mol": {"ωB97M-V": -18.6, "PBE0-D3(BJ)": -22.3, "r²SCAN-D4": -12.4, "LC-ωPBE-D3(BJ)": -30.3}}, {"form": "[Zn(C₇H₃NO₄)(H₂O)₃]", "spin": "singlet", "shape": "trigonal bipyramidal", "donors": {"ring N of C₇H₃NO₄": 1, "carboxyl O of C₇H₃NO₄": 1, "H₂O": 3}, "free_energy_above_it_with_no_outer_waters_kJ_per_mol": {"ωB97M-V": -0.3, "PBE0-D3(BJ)": -4.9, "r²SCAN-D4": 1.2, "LC-ωPBE-D3(BJ)": -6.1}}], "B3LYP-D4_harmonic_wavenumbers_cm⁻¹": "21 38 47 66 69 99 101 110 119 127 144 152 160 169 177 198 210 233 253 272 279 308 325 355 368 381 397 408 436 446 466 515 530 540 555 587 598 676 723 731 739 780 824 828 881 924 927 971 1038 1047 1099 1154 1205 1215 1329 1393 1413 1453 1489 1566 1571 1578 1595 1623 1632 1644 1659 3208 3234 3239 3290 3462 3750 3757 3795 3800 3826 3835", "B3LYP-D4_atoms_Å": "Zn 0.000 0.000 0.000; N -0.389 1.317 -1.696; C 0.429 2.129 -2.387; C 1.828 2.418 -1.849; O 2.728 2.635 -2.683; O 1.972 2.434 -0.585; C 0.013 2.746 -3.573; C -1.286 2.538 -4.030; C -2.135 1.715 -3.292; C -1.647 1.118 -2.129; C -2.547 0.235 -1.271; O -2.019 -0.262 -0.221; O -3.725 0.063 -1.624; H 0.707 3.390 -4.113; H -1.635 3.017 -4.947; H -3.164 1.533 -3.600; O 0.289 -1.706 -1.340; O 0.044 1.815 1.170; O -0.129 -1.196 1.785; O 2.130 -0.131 0.171; H -0.484 -2.290 -1.390; H 1.030 -2.280 -1.088; H 0.734 2.267 0.614; H 0.436 1.717 2.052; H -0.929 -1.745 1.814; H 0.609 -1.812 1.924; H 2.427 -0.337 1.072; H 2.409 0.799 0.001", "forms_compared_with_outer_waters": {"about": "Each is from its own search, and as DFT left it. Their free energies are by ωB97M-V and B3LYP-D4's vibrations, since the learned potential's were in doubt here.", "forms": [{"form": "[Zn(C₇H₃NO₄)(H₂O)₃]", "spin": "singlet", "shape": "octahedral", "donors": {"ring N of C₇H₃NO₄": 1, "carboxyl O of C₇H₃NO₄": 2, "H₂O": 3}, "free_energy_kJ_per_mol": 0}, {"form": "[Zn(C₇H₃NO₄)(H₂O)₂]", "spin": "singlet", "shape": "trigonal bipyramidal", "donors": {"ring N of C₇H₃NO₄": 1, "carboxyl O of C₇H₃NO₄": 2, "H₂O": 2}, "free_energy_kJ_per_mol": 7}]}, "its_clusters_with_outer_waters": [{"its_form_in_this_cluster": {"form": "[Zn(C₇H₃NO₄)(H₂O)₃]", "spin": "singlet", "shape": "octahedral", "donors": {"ring N of C₇H₃NO₄": 1, "carboxyl O of C₇H₃NO₄": 2, "H₂O": 3}}, "hydrogen_bonds_given_to_the_outer_waters": 6, "hydrogen_bonds_taken_from_them": 5, "ωB97M-V_charge_on_them_e": 0.1, "B3LYP-D4_bonds_to_the_centre_Å": {"ring N of C₇H₃NO₄": [2.093], "carboxyl O of C₇H₃NO₄": [2.184, 2.209], "H₂O": [2.108, 2.118, 2.148]}, "ωB97M-V_chemical_potential_less_that_with_no_outer_waters_kJ_per_mol": -36.8}], "the_first_cluster's_B3LYP-D4_atoms_Å": "Zn 0.000 0.000 0.000; N -1.088 0.869 -1.562; C -0.455 1.675 -2.410; C 1.033 1.828 -2.136; O 1.725 2.504 -2.924; O 1.470 1.228 -1.100; C -1.147 2.298 -3.452; C -2.519 2.055 -3.572; C -3.160 1.199 -2.669; C -2.391 0.612 -1.662; C -2.902 -0.364 -0.614; O -2.018 -0.814 0.182; O -4.110 -0.677 -0.588; H -0.623 2.955 -4.147; H -3.089 2.530 -4.372; H -4.227 0.988 -2.745; O 0.731 -1.608 -1.169; O -0.294 1.634 1.299; O 0.492 -1.169 1.733; O 4.319 -0.271 1.323; H 0.229 -2.408 -0.895; H 1.688 -1.772 -0.957; H 0.511 1.970 1.760; H -0.940 1.416 2.021; H -0.345 -1.418 2.198; H 0.957 -2.026 1.538; H 3.739 -0.319 2.113; H 4.121 0.621 0.950; O -1.179 -3.418 -0.250; H -1.617 -2.582 0.023; H -0.896 -3.827 0.582; O -1.854 -1.772 3.049; H -1.837 -2.305 3.858; H -2.682 -2.027 2.566; O 3.347 -1.962 -0.590; H 3.772 -1.697 -1.444; H 3.697 -1.331 0.091; O 1.972 2.466 2.619; H 1.890 3.134 3.316; H 2.169 1.608 3.071; O 1.901 -3.449 1.269; H 2.463 -3.664 2.029; H 2.519 -3.125 0.580; O -2.087 0.963 3.209; H -2.015 -0.021 3.255; H -1.844 1.278 4.093; O -4.166 -2.367 1.675; H -4.976 -2.189 2.176; H -4.213 -1.775 0.886; O 5.734 2.801 -1.092; H 6.453 2.241 -0.762; H 4.982 2.645 -0.470; O 3.523 2.193 0.355; H 2.807 1.869 -0.249; H 3.055 2.470 1.173; O 4.336 1.602 -3.203; H 3.426 1.955 -3.065; H 4.879 2.018 -2.494; O 4.365 -1.111 -2.977; H 4.366 -0.118 -3.043; H 5.275 -1.378 -3.178; O 2.394 -0.101 3.370; H 2.373 -0.488 4.257; H 1.640 -0.507 2.872"}], "notes_on_the_results": {"doubts": ["C₇H₃NO₄²⁻: In a cluster with outer waters: It has an imaginary wavenumber of 101i cm⁻¹, which was counted as real, so it may not be a minimum."]}, "run_times": ["a search by a learned potential (OrbMol-v2, with a cheap continuum), with single points by B3LYP-D4 in C-PCM water in PySCF, 2 runs (3 to 22 atoms): 18 to 226 s each on 8 vCPUs (AMD EPYC).", "relaxation of the likeliest forms by B3LYP-D4 in C-PCM water, in PySCF, 2 runs (15 to 19 atoms): 333 to 412 s each on 8 vCPUs (AMD EPYC).", "a search by a learned potential (OrbMol-v2, with a cheap continuum), with single points and forces by B3LYP-D4 in C-PCM water in PySCF (19 atoms): 164 s on 8 vCPUs (AMD EPYC).", "relaxation of the likeliest forms by B3LYP-D4 in C-PCM water, in PySCF (3 atoms): 17 s on 4 vCPUs (AMD EPYC).", "vibrations by B3LYP-D4 in C-PCM water, in PySCF (3 atoms): 5 s on 4 vCPUs (AMD EPYC).", "def2-TZVPD single points in PySCF, in four functionals in SMD water, and in ωB97M-V also in C-PCM and a vacuum, 6 runs (3 to 19 atoms): 11 to 327 s each on 4 vCPUs (AMD EPYC).", "vibrations by B3LYP-D4 in C-PCM water, in PySCF, 6 runs (15 to 28 atoms): 155 to 1,751 s each on 16 vCPUs (AMD EPYC).", "a search of outer waters by a learned potential (OrbMol-v2, with a cheap continuum), 8 runs (51 to 64 atoms): 582 to 1,561 s each on 32 vCPUs (AMD EPYC, Intel Xeon).", "relaxation with outer waters by B3LYP-D4 in C-PCM water, in PySCF, 6 runs (51 to 55 atoms): 706 to 1,567 s each on 16 vCPUs (AMD EPYC).", "vibrations with outer waters by B3LYP-D4 in C-PCM water, in PySCF, 19 runs (51 to 64 atoms): 1,561 to 6,160 s each on 32 vCPUs (AMD EPYC, Intel Xeon).", "def2-TZVPD single points in PySCF, in three functionals in SMD water, 3 runs (55 atoms): 1,024 to 1,275 s each on 16 vCPUs (AMD EPYC, Intel Xeon).", "a search by a learned potential (OrbMol-v2, with a cheap continuum), with single points by B3LYP-D4 in C-PCM water in PySCF (15 atoms): 181 s on 16 vCPUs (AMD EPYC).", "def2-TZVPD single points in PySCF, in three functionals in SMD water, 4 runs (51 to 58 atoms): 611 to 903 s each on 32 vCPUs (AMD EPYC).", "a search by a learned potential (OrbMol-v2, with a cheap continuum), with single points and forces by B3LYP-D4 in C-PCM water in PySCF (31 atoms): 1,086 s on 16 vCPUs (AMD EPYC).", "relaxation of the likeliest forms by B3LYP-D4 in C-PCM water, in PySCF (28 atoms): 1,019 s on 16 vCPUs (AMD EPYC).", "def2-TZVPD single points in PySCF, in four functionals in SMD water, and in ωB97M-V also in C-PCM and a vacuum, 4 runs (22 to 28 atoms): 592 to 805 s each on 8 vCPUs (AMD EPYC, Intel Xeon).", "relaxation with outer waters by B3LYP-D4 in C-PCM water, in PySCF, 2 runs (58 to 64 atoms): 1,294 to 1,525 s each on 32 vCPUs (AMD EPYC, Intel Xeon).", "def2-TZVPD single points in PySCF, in three functionals in SMD water (64 atoms): 1,256 s on 60 vCPUs (Intel Xeon)."]}